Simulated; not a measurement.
{"formula": "Cu2CdGeTe4", "space_group": "I-42m", "property": "Seebeck coefficient against doping and temperature", "of": {"carriers": "holes"}, "method": {"name": "Boltzmann equation at a constant relaxation time, on HSE06's bands with spin–orbit coupling, as our own script fitted them to its levels and r²SCAN's", "program": "The DFT code and BoltzTraP2 26.3.1", "known_error": "In our tests on five undoped semimetals at 300 K, it had the wrong sign in two, and missed the measured coefficients by 8 to 79 μV/K, while it gave another, Fe₂VAl, a false gap of about 1 eV. In our tests on 16 doped crystals with gaps under 1 eV in r²SCAN, it missed 66 measured coefficients by 20 μV/K in the median, and nine in ten by under 70."}, "notes": ["BoltzTraP2 interpolated the bands from 151 k-points that symmetry leaves distinct, and misses further points near the edges by about 2 meV.", "The undoped values hang on the gap, and the coefficient above all on the assumption that electrons and holes have the same relaxation time. At 300 K they hold only for a perfect crystal, since a real one's defects can outnumber so few carriers.", "Each mass is that of one parabolic band with as many holes and the same conductivity or Seebeck coefficient. Those are of the holes alone, and count the undoped crystal's own among them.", "The values without an axis are for grains of all orientations side by side.", "While one sign of carrier conducts, the coefficient depends on how the relaxation time changes with energy, and not on its length. The second set of values has scattering in proportion to the density of states, which in doped crystals missed measurements by more, nearly always falling short, and sometimes had the wrong sign.", "Doping only moves the Fermi level in the static crystal's bands, which is crude at 10²¹ per cm³. Phonon drag and polarons are left out, and whether the crystal can be so doped or so heated isn't calculated.", "The remaining notes are on the crystal's structure and ground state.", "r²SCAN+rVV10 puts Cu's and Ag's filled d levels too high, so such a compound's gap is typically 0.6 to 1.1 eV too narrow, and can close.", "With spin–orbit coupling a gap in r²SCAN+rVV10 is usually too narrow, so it needn't be nearer the real one than the gap without."], "values": {"net_doping_per_cm3": [1e+18, 1e+19, 1e+20, 1e+21], "seebeck_coefficient_microvolt_per_K": {"300 K": [425, 234, 84, 28], "600 K": [433, 326, 151, 55], "900 K": [8, 322, 203, 82]}, "seebeck_coefficient_with_scattering_by_density_of_states_microvolt_per_K": {"300 K": [354, 175, 48, 6], "600 K": [317, 261, 95, 12], "900 K": [-115, 218, 134, 20]}, "seebeck_coefficient_by_axis_microvolt_per_K": {"a": {"300 K": [426, 235, 86, 29], "600 K": [427, 328, 153, 56], "900 K": [-16, 319, 205, 83]}, "c": {"300 K": [423, 231, 82, 26], "600 K": [442, 322, 147, 54], "900 K": [57, 329, 200, 80]}}, "conductivity_over_relaxation_time_1e18_per_ohm_m_s": {"300 K": [0.07, 0.7, 6.4, 47], "600 K": [0.073, 0.65, 6.1, 46], "900 K": [0.33, 0.67, 5.7, 45]}, "conductivity_over_relaxation_time_by_axis_1e18_per_ohm_m_s": {"a": {"300 K": [0.066, 0.66, 6.1, 46], "600 K": [0.07, 0.62, 5.9, 46], "900 K": [0.33, 0.65, 5.5, 44]}, "c": {"300 K": [0.079, 0.78, 7.0, 49], "600 K": [0.079, 0.71, 6.5, 48], "900 K": [0.32, 0.71, 6.0, 46]}}, "undoped_seebeck_coefficient_microvolt_per_K": {"300 K": -216, "600 K": -128, "900 K": -82}, "undoped_seebeck_coefficient_with_scattering_by_density_of_states_microvolt_per_K": {"300 K": -437, "600 K": -256, "900 K": -174}, "undoped_seebeck_coefficient_by_axis_microvolt_per_K": {"a": {"300 K": -254, "600 K": -154, "900 K": -105}, "c": {"300 K": -144, "600 K": -75, "900 K": -32}}, "undoped_conductivity_over_relaxation_time_1e18_per_ohm_m_s": {"300 K": 0.00012, "600 K": 0.038, "900 K": 0.34}, "undoped_conductivity_over_relaxation_time_by_axis_1e18_per_ohm_m_s": {"a": {"300 K": 0.00012, "600 K": 0.038, "900 K": 0.34}, "c": {"300 K": 0.00012, "600 K": 0.038, "900 K": 0.32}}, "undoped_carriers_of_each_sign_per_cm3": {"300 K": 620000000000000.0, "600 K": 2.2e+17, "900 K": 2.2e+18}, "fermi_level_below_the_valence_band_top_eV": {"300 K": [-0.06, 0.01, 0.13, 0.45], "600 K": [-0.17, -0.05, 0.1, 0.44], "900 K": [-0.24, -0.14, 0.07, 0.42]}, "conductivity_mass_in_electron_masses": {"300 K": [0.4, 0.4, 0.44, 0.6], "600 K": [0.43, 0.44, 0.46, 0.61], "900 K": [0.47, 0.47, 0.49, 0.63]}, "seebeck_mass_in_electron_masses": {"300 K": [0.59, 0.59, 0.64, 0.93], "600 K": [0.63, 0.63, 0.66, 0.94], "900 K": [0.68, 0.68, 0.71, 0.95]}, "highest_power_factor_over_relaxation_time_1e10_W_per_m_K2_s": {"300 K": 4.8, "600 K": 15, "900 K": 30}, "doping_at_that_power_factor_per_cm3": {"300 K": 5e+19, "600 K": 7e+20, "900 K": 8e+20}, "seebeck_coefficient_at_that_power_factor_microvolt_per_K": {"300 K": 124, "600 K": 66, "900 K": 92}, "with_a_coefficient_of_at_least_100_microvolt_per_K": {"highest_power_factor_over_relaxation_time_1e10_W_per_m_K2_s": {"600 K": 14, "900 K": 30}, "doping_at_that_power_factor_per_cm3": {"600 K": 2e+20, "900 K": 6e+20}, "seebeck_coefficient_at_that_power_factor_microvolt_per_K": {"600 K": 121, "900 K": 101}}, "gap_of_these_bands_eV": 0.48}, "structure": {"cell": {"a": 6.151, "c": 11.918}, "sites": [["Cu", "4d", 0, 0.5, 0.25], ["Cd", "2a", 0, 0, 0], ["Ge", "2b", 0, 0, 0.5], ["Te", "8i", 0.2359, 0.2359, 0.3622]], "relaxed_in": "r²SCAN+rVV10", "starting_structure": "a calculated one from the Materials Project"}, "ground_state": {"method": "r²SCAN+rVV10", "program": "dft", "energy_above_hull_meV_per_atom": 13, "magnetic_order": "none"}, "notes_on_the_results": {"notes": ["The bands are r²SCAN's, corrected by a fit to HSE06's own levels at 47 k-points. Near the edges the fit misses a point that is left out of it by about 6 meV, on average.", "The bands have a gap of 0.48 eV, against a gap of 0.01 eV in r²SCAN with spin–orbit coupling. HSE06 was made self-consistent on a thin k-mesh, which can widen a narrow gap by about 0.05 eV.", "Within 0.3 eV of their top, the valence bands have maxima at Γ (one valley) and at Γ (one valley, 0.02 eV lower).", "The undoped crystal's own electrons and holes change the coefficient by 10 μV/K or more up to 10¹⁸ per cm³ at 600 K and up to 10¹⁹ at 900 K, and the second set's often at heavier doping and lower temperature too. Those values hang on the gap, and on giving electrons and holes the same relaxation time.", "The highest power factor is sought among the dopings of 10¹⁷ to 10²¹ per cm³ that give the coefficient the carriers' own sign, and leave the Fermi level within 0.5 eV of the gap. At 600 and 900 K its coefficient is under 100 μV/K in size, so the carriers' own conduction of heat would leave a poor thermoelectric."]}, "run_times": {"this_property": ["r²SCAN single point, 2 runs (8 atoms): 8 s (75 k-points) and 17 s (200 k-points) on 4 vCPUs (AMD EPYC).", "r²SCAN single point with band energies, 4 runs (8 atoms, 5×5×5 k-mesh): from 9 s (bands at 7 k-points) to 25 s (bands at 70 k-points) on 4 vCPUs (AMD EPYC), summing to 57 s.", "r²SCAN+SOC single point with band energies, 5 runs (8 atoms, 75 k-points): from 19 s (bands at 13 k-points) to 53 s (bands at 77 k-points) on 16 vCPUs (AMD EPYC), summing to 2.5 min.", "r²SCAN+SOC single point with band energies, 2 runs (8 atoms, 75 k-points): 41 s (bands at 2 k-points) and 45 s (bands at 5 k-points) on 4 vCPUs (AMD EPYC).", "Gaussian-process model of a hybrid's correction to the bands, 4 runs: 1 to 3 s each on 4 vCPUs (AMD EPYC), summing to 8 s.", "HSE06+SOC single point with band energies, 3 runs (8 atoms, 16 k-points, light settings): from 5.0 min (bands at 12 k-points) to 8.4 min (bands at 18 k-points) on 16 vCPUs (AMD EPYC), summing to 19 min.", "BoltzTraP2, band interpolation and Boltzmann transport (8 atoms, 8 bands, 151 irreducible k-points): 9 s on 4 vCPUs (AMD EPYC).", "BoltzTraP2, band interpolation and search for valleys (8 atoms, 8 bands, 151 irreducible k-points): 11 s on 4 vCPUs (AMD EPYC).", "Together these used 6.1 vCPU-hours."]}}